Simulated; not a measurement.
{"formula": "YOF", "space_group": "R-3m", "property": "Seebeck coefficient against doping and temperature", "of": {"carriers": "electrons"}, "method": {"name": "Boltzmann equation at a constant relaxation time, on r²SCAN's bands with spin–orbit coupling", "program": "The DFT code and BoltzTraP2 26.3.1", "known_error": "In our only tests with gaps over 1 eV in r²SCAN, on three oxides and TiCoSb, whose gaps reach 2.2 eV, it fell short of all 14 measured coefficients, typically by a third."}, "notes": ["BoltzTraP2 interpolated the bands from 113 k-points that symmetry leaves distinct, and misses further points near the edges by about 1 meV.", "Each mass is that of one parabolic band with as many electrons and the same conductivity or Seebeck coefficient.", "While one sign of carrier conducts, the coefficient depends on how the relaxation time changes with energy, and not on its length. The second set of values has scattering in proportion to the density of states, which in doped crystals missed measurements by more, nearly always falling short, and sometimes had the wrong sign.", "The highest power factor is sought among the dopings of 10¹⁷ to 10²¹ per cm³ that give the coefficient the carriers' own sign, and leave the Fermi level within 0.5 eV of the gap.", "Doping only moves the Fermi level in the static crystal's bands, which is crude at 10²¹ per cm³. Phonon drag and polarons are left out, and whether the crystal can be so doped or so heated isn't calculated.", "The remaining notes are on the crystal's structure and ground state.", "The gap in r²SCAN is typically 20 to 30% too narrow, by our tests."], "caution": "Some of these results are doubtful; see the notes after them.", "structure": {"cell": {"a": 3.797, "c": 18.904}, "sites": [["Y", "6c", 0, 0, 0.2415], ["O", "6c", 0, 0, 0.1213], ["F", "6c", 0, 0, 0.3695]], "relaxed_in": "r²SCAN", "starting_structure": "a measured one from the Crystallography Open Database"}, "values": {"net_doping_per_cm3": [1e+18, 1e+19, 1e+20, 1e+21], "seebeck_coefficient_microvolt_per_K": {"300 K": [-665, -466, -268, -81], "600 K": [-724, -525, -327, -132], "900 K": [-757, -559, -360, -163]}, "seebeck_coefficient_with_scattering_by_density_of_states_microvolt_per_K": {"300 K": [-658, -460, -262, -75], "600 K": [-715, -516, -318, -121], "900 K": [-744, -546, -347, -148]}, "seebeck_coefficient_by_axis_microvolt_per_K": {"a": {"300 K": [-664, -466, -268, -81], "600 K": [-724, -525, -327, -132], "900 K": [-757, -558, -360, -163]}, "c": {"300 K": [-682, -483, -286, -106], "600 K": [-766, -568, -371, -183], "900 K": [-832, -634, -437, -246]}}, "conductivity_over_relaxation_time_1e18_per_ohm_m_s": {"300 K": [0.02, 0.2, 2.0, 20], "600 K": [0.02, 0.2, 1.9, 19], "900 K": [0.018, 0.18, 1.8, 18]}, "conductivity_over_relaxation_time_by_axis_1e18_per_ohm_m_s": {"a": {"300 K": [0.031, 0.31, 3.1, 29], "600 K": [0.029, 0.29, 2.9, 28], "900 K": [0.028, 0.28, 2.7, 26]}, "c": {"300 K": [0.00014, 0.0014, 0.014, 0.17], "600 K": [0.00017, 0.0017, 0.017, 0.2], "900 K": [0.00021, 0.0021, 0.021, 0.24]}}, "fermi_level_above_the_conduction_band_bottom_eV": {"300 K": [-0.15, -0.09, -0.02, 0.08], "600 K": [-0.33, -0.21, -0.09, 0.07], "900 K": [-0.53, -0.35, -0.17, 0.04]}, "conductivity_mass_in_electron_masses": {"300 K": [1.4, 1.4, 1.4, 1.4], "600 K": [1.4, 1.4, 1.4, 1.5], "900 K": [1.5, 1.5, 1.5, 1.6]}, "seebeck_mass_in_electron_masses": {"300 K": [3.8, 3.8, 3.6, 2.8], "600 K": [3.0, 3.0, 2.9, 2.5], "900 K": [2.6, 2.6, 2.5, 2.3]}, "highest_power_factor_over_relaxation_time_1e10_W_per_m_K2_s": {"300 K": 18, "600 K": 34, "900 K": 47}, "doping_at_that_power_factor_per_cm3": {"300 K": 3e+20, "600 K": 6e+20, "900 K": 9e+20}, "seebeck_coefficient_at_that_power_factor_microvolt_per_K": {"300 K": -170, "600 K": -173, "900 K": -176}, "gap_of_these_bands_eV": 5.49}, "ground_state": {"method": "r²SCAN", "program": "dft", "energy_above_hull_meV_per_atom": 0, "magnetic_order": "none"}, "notes_on_the_results": {"notes": ["The bands have a gap of 5.49 eV, against a gap of 5.49 eV without spin–orbit coupling.", "Within 0.3 eV of their bottom, the conduction bands have minima at a point near k = (0.33, 0.34, 0.07) (2 valleys). Here k is in the reciprocal axes of the conventional cell. Valleys with a barrier of under 15 meV between them count as one.", "The values without an axis are for grains of all orientations side by side. It can conduct under 5% as well along c as it does at best, so the coefficient there is of little use."]}, "run_times": {"this_property": ["r²SCAN+SOC single point with band energies (6 atoms, 108 k-points, bands at 58 k-points): 37 s on 4 vCPUs (Intel Xeon).", "r²SCAN+SOC single point with band energies (6 atoms, 108 k-points, bands at 79 k-points): 13 s on 16 vCPUs (AMD EPYC).", "BoltzTraP2, band interpolation and Boltzmann transport (6 atoms, 4 bands, 113 irreducible k-points): 7 s on 4 vCPUs (AMD EPYC).", "BoltzTraP2, band interpolation and search for valleys (6 atoms, 4 bands, 113 irreducible k-points): 4 s on 4 vCPUs (AMD EPYC).", "Together these used 6.7 vCPU-minutes."]}}